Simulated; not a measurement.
{"formula": "ErFe4Ge2", "space_group": "Pnnm", "property": "magnetic ground state among collinear orders", "method": {"name": "r²SCAN", "program": "our DFT code", "known_error": "On metals of V to Ni other than oxides and halides in our tests, it told rightly whether a magnet has a net moment or is an antiferromagnet in 82 of 96, made strong magnets' net moments 14% too large on average, and gave moments to 13 of 22 that have no magnetic order. Its competing phases and elements may have used one too. Put on one zero, their energies agreed within 0.13 meV per atom in nine of ten, but about one magnetic run in fifty ended in another state."}, "notes": ["The moments are spins alone, and a site's is that within a sphere whose radius is about 0.4 of its atom's shortest bond.", "A label such as Fe1 counts that element's sites, in the structure's order.", "Moments that are too large can reverse the polarisation's sign, as they do in iron.", "Er is calculated as trivalent, with its 4f electrons held in the core, so their moment and levels are left out. Its PAW file is pslibrary's, regenerated with an added f projector that was set by agreement with VASP.", "r²SCAN puts the magnetic metals Cr, Fe and Co too low in energy beside many of their compounds, so one that has been made can seem unstable, most of all where that element is among its competing phases.", "In our tests r²SCAN made most magnetic metals' net moments too large, a few by over half. A weak moment can be several times too large, and even a large one may not be real."], "caution": "Some of these results are doubtful; see the notes after them.", "structure": {"cell": {"a": 6.663, "b": 7.686, "c": 4.054}, "sites": [["Er", "2a", 0, 0, 0], ["Fe", "4g", 0.1419, 0.3768, 0], ["Fe", "4g", 0.44, 0.1468, 0], ["Ge", "4g", 0.2528, 0.6843, 0]], "relaxed_in": "r²SCAN", "starting_structure": "a calculated one from the Materials Project"}, "values": {"magnetic_order_without_4f_moments": "ferromagnetic", "kind_of_order_is_decided_in_this_method": true, "net_moment_without_4f_moments_μB_per_formula_unit": 9.71, "magnetisation_without_4f_moments_T": 1.09, "site_moments_without_4f_moments_μB": {"Er": -0.1, "Fe1": 2.68, "Fe2": 2.51, "Ge": -0.05}, "spin_polarisation_at_fermi_level_percent_without_4f_moments": -14, "list_of_orders": [{"order": "parallel spins", "energy_meV_per_magnetic_atom": 0}, {"order": "spins opposed in none of the Fe2–Fe2 pairs at 2.39 Å, none of the Fe1–Fe2 pairs at 2.44 Å, half at 2.66 Å and none of the Fe1–Fe1 pairs at 2.68 Å", "energy_meV_per_magnetic_atom": 30}, {"order": "spins opposed in none of the Fe2–Fe2 pairs at 2.39 Å, none of the Fe1–Fe2 pairs at 2.44 Å, all at 2.66 Å and none of the Fe1–Fe1 pairs at 2.68 Å", "energy_meV_per_magnetic_atom": 37}, {"order": "spins opposed in all of the Fe2–Fe2 pairs at 2.39 Å, none of the Fe1–Fe2 pairs at 2.44 Å, none at 2.66 Å and all of the Fe1–Fe1 pairs at 2.68 Å", "energy_meV_per_magnetic_atom": 56}]}, "ground_state": {"method": "r²SCAN", "program": "our DFT code", "energy_above_hull_meV_per_atom": 34}, "notes_on_the_results": {"notes": ["By their coarse meshes of k-points, the list's energies can be several meV off.", "The polarisation is averaged over about 0.1 eV, and is negative since it favours the minority spin.", "This is the lowest state found from 26 collinear starts. The list's distances and energies, per Fe, are from rougher runs with fewer k-points, on the structure relaxed from parallel spins. With the two compared states relaxed and with the full k-points, the best other state lies 19.4 meV per Fe higher. The list leaves out further states, from +78 up."]}}